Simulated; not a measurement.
{"formula": "Co2RhAl8", "space_group": "Immm", "property": "orbital make-up of the electronic states", "method": {"name": "r²SCAN, with Löwdin's projections of the states", "program": "our DFT code", "known_error": "In our tests on 61 crystals, our DFT code and VASP agreed within 0.05 eV on a centre and 1 point on a share nine times in ten, but another choice of orbitals often changes a share by 10 to 60% of itself, and typically moves a centre by 0.1 eV, or by 0.3 for an early metal's d and 0.7 for a metal's p."}, "notes": ["Our DFT code projects the states on free atoms' orbitals, made orthogonal by Löwdin's method, and our own script averages over energy, so counts and shares are approximate.", "A shell's centre is the mean energy of the middle 80% of its filled states, over all its element's atoms, and its marks are the means around their 10% and 90% points. Its count includes its share of the bonds, so a formally empty shell has one too.", "Energies are from the Fermi level, and states are counted down to −12 eV, or −17 for Al 3p. A shell may have gaps between its marks, so its centre is a mean and needn't be a level. Weight in a distant band can pull a mark far out, and the centre too.", "Densities of states are of both spins, and are converged to about 5%, except beside narrow peaks and in dips. Those at the Fermi level are averaged over about 0.1 eV, so beside a steep edge they take in its tail.", "The rest of the states lies in shells that aren't named, such as most elements' outer s, or in no orbital, as between the atoms. Most metals' empty p shells aren't projected on, so their neighbours' counts and shares take in part of that weight.", "The remaining notes are on the crystal's structure and ground state.", "r²SCAN puts the magnetic metals Cr, Fe and Co too low in energy beside many of their compounds, so one that has been made can seem unstable, most of all where that element is among its competing phases."], "values": {"filled_shells": {"Co 3d": {"electrons_per_atom": 8.1, "centre_eV": -1.85, "lower_mark_eV": -3.5, "upper_mark_eV": -0.8}, "Rh 4d": {"electrons_per_atom": 8.5, "centre_eV": -3.47, "lower_mark_eV": -5.6, "upper_mark_eV": -1.4}, "Al 3p": {"electrons_per_atom": 2.2, "centre_eV": -4.55, "lower_mark_eV": -8.8, "upper_mark_eV": -1.1}}, "states_at_the_fermi_level_per_eV_per_atom": 0.21, "mean_states_per_eV_per_atom_in_ranges_from_the_fermi_level": {"−1.5 to 0 eV": 0.59, "−0.3 to 0 eV": 0.27, "0 to 0.3 eV": 0.21, "0 to 1.5 eV": 0.31}, "shares_at_the_fermi_level_percent": {"Al 3p": 44, "Co 3d": 33, "Rh 4d": 7, "the rest": 16}, "states_at_the_fermi_level_per_eV_per_atom_of_its_element": {"Co 3d": 0.38, "Rh 4d": 0.16, "Al 3p": 0.13}}, "structure": {"cell": {"a": 3.907, "b": 6.737, "c": 11.528}, "sites": [["Co", "4i", 0, 0, 0.3114], ["Rh", "2a", 0, 0, 0], ["Al", "4h", 0, 0.1904, 0.5], ["Al", "4j", 0.5, 0, 0.1507], ["Al", "8l", 0, 0.2821, 0.163]], "relaxed_in": "r²SCAN", "starting_structure": "a calculated one from the Alexandria database"}, "ground_state": {"method": "r²SCAN", "program": "our DFT code", "energy_above_hull_meV_per_atom": 87, "magnetic_order": "none"}, "notes_on_the_results": {"notes": ["Within 1.5 eV of the Fermi level the density of states, per eV and atom and averaged over about 0.1 eV, is highest (1.21) at −1.45 eV. It stays above half of that from −2.83 to −1.02 eV, which reaches beyond those 1.5 eV. Within 1.5 eV of the Fermi level it is lowest (0.19) at +0.80 eV."]}, "run_times": {"this_property": ["Our DFT code, r²SCAN single point with density of states (11 atoms, 10×10×10 k-mesh, 18×18×18 k-mesh for the density of states): 67 s on 16 vCPUs (Intel Xeon)."]}}